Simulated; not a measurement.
{"fragment": "Zr(cyclo[C(CH2)CHCHCHCH])(MeCp)", "formula": "ZrC12H13", "abbreviations": {"MeCp": "methylcyclopentadienyl, C6H7"}, "face": "D0₂₃-ZrAl₃(110)", "about": "Part of a network of reactions for the thermal atomic layer deposition of ZrAl3 on itself. The slab was cut from the crystal at rev-vdW-DF2's lattice (a = 4.007, c = 17.296 Å), and is 8.6 Å thick, with its lowest 57% of atoms held and Al outermost. In rev-vdW-DF2 it had the lowest surface energy of 26 endings of 5 low-index faces that aren't polar, each in its smallest cell, at chemical potentials midway between those of the film's equilibria with its two neighbouring solids. In rev-vdW-DF2's tests of this slab with Cl, CO and an adatom, a finer k-mesh than the energies' moved an energy of adsorption by up to 0.03 eV (1.9%), a wider cell (where the site was the same) by 0.01 eV (0.7%), and more held layers by 0.05 eV (3.6%), where the percentages are of those energies' mean size. The film is taken to be this form of the crystal, though it may grow in another, or be amorphous.", "method": "Plane-wave PAW DFT. rev-vdW-DF2 made the structures and vibrations, from starts that learned potentials proposed, and r²SCAN+rVV10, optB88-vdW and RPBE are single points on those structures. optB88-vdW is close kin to rev-vdW-DF2, so their agreement shows little, and RPBE has no dispersion, so it binds large fragments too weakly. A star marks what is adsorbed. Each fragment is alone in its cell on a clean face, where a film that grows is crowded and rough. Energies are electronic, with no zero-point energy unless they say so. The slab is Al110Zr30, with its lowest 80 atoms held, in a cell of 2.45 nm² by 27.5 Å, with a dipole correction. Its k-mesh is 2×2 shifted for structures and 2×2 shifted for energies, which are extrapolated from a Gaussian smearing of 0.2 eV. Each energy had a search for lower electronic states. rev-vdW-DF2's also tested for a magnet, and the other methods have spin only where it found one. Free molecules and solids were relaxed in rev-vdW-DF2 too, in cells and meshes of their own, and each method has one cutoff for them and the slab. Atoms count as bonded within 1.22 times the sum of their covalent radii plus 0.1 Å, and hollows of different stacking aren't told apart. Wavenumbers are with the slab held still, so by the reduced mass the stretch of a bond to one of its atoms is too low, by up to about half where that atom is much the lighter.", "search": "The learned potential PET-MAD relaxed 112 starts, which were made by docking it at random sites. It then tried 96 changes to the lowest. Another learned potential relaxed 144 more starts. DFT relaxed 4 of the proposed structures.", "known_errors": ["Against 9 binding energies of H, O and small molecules on Ru, Rh and Ir, derived from measurements, the mean absolute error was 0.33 eV (29% of the mean size) in rev-vdW-DF2, 0.49 (43%) in r²SCAN+rVV10, 0.33 (29%) in optB88-vdW and 0.29 (25%) in RPBE. In rev-vdW-DF2, all of them were too strong. RPBE's error is mostly that of NH₃ and two alkanes, which it binds too weakly or not at all. In rev-vdW-DF2, 7 differences between them of over 0.2 eV (0.61 on average) were 25% off, and 100% had the right sign. So rev-vdW-DF2 missed our pass mark (0.2 eV and 25%, with differences under 50% off and 85% right in sign). Trends between faces are barely tested. No measured case had a halogen, a precursor or a large ligand, or was on Mo or a compound.", "In all 26 whole reactions that were checked against tabulated enthalpies (of metal halides, carbonyls and RuO₄), all four methods put the way from the gaseous precursor to the film too far uphill, by a mean 1.6 to 1.9 eV a molecule (47% to 57% of the mean size). Their spread doesn't show this error, and how it's shared among the steps is unknown.", "A random 75 early fragments were searched again, about three times as hard and from another seed. In rev-vdW-DF2 that found a state over 0.1 eV lower (3% of a mean formation energy) in 6 of them, by at most 0.8 eV. The larger ones among them had had about 50 to 65 starts on PET-MAD, where later ones have 112."], "first_starts_that_became_something_else_on_PET-MAD": {"Zr([CH]1[CH][CH]2[CH][C]1[CH2]2)(MeCp)*": 2, "Zr([CH]1[CH][C]2[CH][CH]2[CH2]1)(MeCp)*": 1}, "formation_energy_eV": {"reaction": "Zr(solid) + 12 CH4(g) → Zr(cyclo[C(CH2)CHCHCHCH])(MeCp)* + 17.5 H2(g)", "rev-vdW-DF2": 10.32, "r²SCAN+rVV10": 11.76, "optB88-vdW": 10.21, "RPBE": 13.54, "range": "3.33 eV, 29% of their mean size (1.55 eV without RPBE)", "signs": "agree"}, "in_rev-vdW-DF2": {"bonded": "Zr to 4 Al and 1 Zr; C to 1 Al (×3)", "bonds_to_the_slab_Å": {"Zr1–Al(s)": [3.08, 3.17, 3.18, 3.19], "Zr1–Zr(s)": [3.26], "C2–Al(s)": [2.04], "C12–Al(s)": [2.19], "C19–Al(s)": [2.37]}, "own_bonds_Å": {"C2–C5": 1.46, "Zr1–C6": 2.66, "C5–C6": 1.42, "Zr1–C8": 2.47, "C6–C8": 1.44, "Zr1–C10": 2.75, "C8–C10": 1.4, "C5–C12": 1.45, "C10–C12": 1.46, "Zr1–C18": 2.57, "C14–C18": 1.5, "Zr1–C19": 2.52, "C18–C19": 1.45, "Zr1–C21": 2.53, "C19–C21": 1.45, "Zr1–C23": 2.56, "C21–C23": 1.4, "Zr1–C25": 2.57, "C18–C25": 1.41, "C23–C25": 1.43}, "bader_charge_e": -0.7, "bader_charges_e": {"Zr1": 1.38, "C2": -0.57, "C5": -0.03, "C6": -0.19, "C8": -0.17, "C10": -0.16, "C12": -0.45, "C14": 0.03, "C18": -0.12, "C19": -0.43, "C21": -0.16, "C23": -0.12, "C25": -0.12}, "work_function_eV": {"clean": 4.21, "with_it": 3.74}, "d_band_centre_of_the_bonded_atoms_when_clean_eV": 1.24, "largest_move_of_a_slab_atom_Å": 0.2, "poses_and_their_eV_above_it_on_the_structures_mesh": [["Zr to 4 Al and 1 Zr; C to 1 Al (×3)", 0.0], ["Zr to 2 Al and 1 Zr; C to 1 Al", 0.04], ["Zr to 2 Al and 1 Zr; C to 1 Al", 0.06], ["Zr to 4 Al and 1 Zr; C to 1 Al (×3)", 0.32]], "structure_Å": "Zr1 0.00 0.00 1.77; C2 -2.50 3.65 2.08; H3 -3.46 3.20 2.39; H4 -2.41 4.64 2.55; C5 -1.35 2.84 2.48; C6 -1.32 1.70 3.32; H7 -2.20 1.27 3.79; C8 0.04 1.50 3.73; H9 0.37 0.95 4.61; C10 0.88 2.32 2.95; H11 1.95 2.46 3.09; C12 0.02 3.17 2.15; H13 0.32 4.19 1.89; C14 -2.18 -2.71 3.00; H15 -2.17 -3.65 3.58; H16 -2.90 -2.03 3.48; H17 -2.55 -2.95 2.00; C18 -0.80 -2.13 2.96; C19 0.25 -2.49 2.04; H20 0.22 -3.45 1.51; C21 1.49 -1.91 2.52; H22 2.47 -2.02 2.05; C23 1.19 -1.20 3.69; H24 1.91 -0.62 4.27; C25 -0.20 -1.33 3.96; H26 -0.73 -0.91 4.81; Zr(s) 0.03 0.22 -1.48; Al(s) 0.04 2.65 0.02; Al(s) 2.34 1.17 0.14; Al(s) 0.07 -2.39 -0.31; Al(s) -2.39 -0.89 -0.15; Al(s) -2.65 4.18 0.11"}, "run_times": ["a search for a fragment's poses with the learned potential PET-MAD (166 atoms): 1,204 s on 16 vCPUs (Intel Xeon).", "relaxations with a learned potential, and not DFT (166 atoms): 50 s on one shared H100.", "rev-vdW-DF2 relaxation of a slab, 5 runs (140 to 166 atoms): 65 to 1,014 s each on 16 vCPUs (AMD EPYC, Intel Xeon).", "rev-vdW-DF2 single point on a slab, with a search for lower electronic states, 4 runs (140 to 166 atoms): 54 to 376 s each on 16 vCPUs (AMD EPYC).", "r²SCAN+rVV10 single point on a slab, with a search for lower electronic states, 2 runs (140 to 166 atoms): 258 to 318 s each on 16 vCPUs (Intel Xeon).", "optB88-vdW single point on a slab, with a search for lower electronic states, 2 runs (140 to 166 atoms): 87 to 101 s each on 16 vCPUs (Intel Xeon).", "RPBE single point on a slab, with a search for lower electronic states, 2 runs (140 to 166 atoms): 33 to 80 s each on 16 vCPUs (AMD EPYC, Intel Xeon).", "rev-vdW-DF2 force constants of an adsorbate by finite differences in the DFT code, 5 runs (166 atoms): 991 to 2,398 s each on 16 vCPUs (AMD EPYC, Intel Xeon)."]}